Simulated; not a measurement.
{"formula": "Sr5Mn3O12F", "space_group": "P6_3/m", "property": "shifts of the vibrations at Γ with pressure", "method": {"name": "harmonic modes at Γ, from force constants by displacements in r²SCAN+U, in cells with 2% less and more volume, with the shape and atoms relaxed, in the same magnetic order", "program": "The DFT code, with our own scripts for the modes and their slopes", "known_error": "We haven't tested a magnet's slopes against measurement, but in 14 insulators without moments, half of 62 measured slopes, all under 10 cm⁻¹ per GPa, were met within 0.4."}, "notes": ["A Grüneisen parameter is −d ln ν/d ln V, and a slope is that times the frequency over the bulk modulus, both at zero pressure and 0 K.", "Under 50 cm⁻¹ neither a Grüneisen parameter nor a slope counts as a value, since a small error in the forces can change them much.", "In our tests, two codes' Grüneisen parameters differed by up to 0.15 for lines above 170 cm⁻¹, and mostly by up to 0.4 for those from 90 to 150, and none under 90 was compared. For a line near 90 cm⁻¹ that pressure softens fast, they were −5.9 and −4.4.", "Polar modes are taken at their transverse frequencies.", "The remaining notes are on the crystal's structure and ground state.", "In our tests on oxides, the gap in r²SCAN with a U missed measured ones by 0.5 eV on average, and was about as often too wide as too narrow.", "r²SCAN+U can choose the wrong magnetic order, or give one to a crystal that really has none."], "caution": "The crystal's structure or ground state is in some doubt; see the notes after the results.", "values": {"highest_mode_slope_cm-1_per_GPa": 5.5, "highest_mode_gruneisen_parameter": 0.49, "least_gruneisen_parameter_of_modes_from_50_cm-1": -3.6, "modes": [{"frequency_cm-1": 40, "symmetry": "E1g", "allowed_in": "Raman", "gruneisen_parameter": null, "slope_cm-1_per_GPa": null, "kinetic_energy_and_motion": "Sr 51%, O 39%"}, {"frequency_cm-1": 60, "symmetry": "Bg", "allowed_in": "neither Raman nor infrared", "gruneisen_parameter": -1.5, "slope_cm-1_per_GPa": -1.1, "kinetic_energy_and_motion": "O 51%, Sr 33%"}, {"frequency_cm-1": 67, "symmetry": "E2g", "allowed_in": "Raman", "gruneisen_parameter": 0.8, "slope_cm-1_per_GPa": 0.7, "kinetic_energy_and_motion": "Sr 72%, O 21%"}, {"frequency_cm-1": 70, "symmetry": "E1u", "allowed_in": "infrared", "gruneisen_parameter": 2.1, "slope_cm-1_per_GPa": 1.9, "kinetic_energy_and_motion": "Sr 59%, O 27%"}, {"frequency_cm-1": 73, "symmetry": "Au", "allowed_in": "infrared", "gruneisen_parameter": -3.6, "slope_cm-1_per_GPa": -3.4, "kinetic_energy_and_motion": "F 61%, O 33%"}, {"frequency_cm-1": 82, "symmetry": "E2u", "allowed_in": "neither Raman nor infrared", "gruneisen_parameter": 1.9, "slope_cm-1_per_GPa": 2.0, "kinetic_energy_and_motion": "Sr 71%, O 26%"}, {"frequency_cm-1": 86, "symmetry": "E1g", "allowed_in": "Raman", "gruneisen_parameter": 1.0, "slope_cm-1_per_GPa": 1.1, "kinetic_energy_and_motion": "Sr 76%"}, {"frequency_cm-1": 90, "symmetry": "E2g", "allowed_in": "Raman", "gruneisen_parameter": 0.6, "slope_cm-1_per_GPa": 0.7, "kinetic_energy_and_motion": "Sr 65%, Mn 18%, O 15%"}, {"frequency_cm-1": 98, "symmetry": "E2u", "allowed_in": "neither Raman nor infrared", "gruneisen_parameter": 1.2, "slope_cm-1_per_GPa": 1.5, "kinetic_energy_and_motion": "Sr 70%, Mn 17%"}, {"frequency_cm-1": 106, "symmetry": "Ag", "allowed_in": "Raman", "gruneisen_parameter": 1.1, "slope_cm-1_per_GPa": 1.5, "kinetic_energy_and_motion": "Sr 61%, Mn 20%, O 19%"}, {"frequency_cm-1": 109, "symmetry": "Bg", "allowed_in": "neither Raman nor infrared", "gruneisen_parameter": 1.4, "slope_cm-1_per_GPa": 2.0, "kinetic_energy_and_motion": "Sr 66%"}, {"frequency_cm-1": 116, "symmetry": "Au", "allowed_in": "infrared", "gruneisen_parameter": 0.8, "slope_cm-1_per_GPa": 1.1, "kinetic_energy_and_motion": "Sr 84%"}, {"frequency_cm-1": 117, "symmetry": "Bu", "allowed_in": "neither Raman nor infrared", "gruneisen_parameter": 2.4, "slope_cm-1_per_GPa": 3.5, "kinetic_energy_and_motion": "Sr 69%, Mn 15%, O 15%"}, {"frequency_cm-1": 123, "symmetry": "Au", "allowed_in": "infrared", "gruneisen_parameter": 0.5, "slope_cm-1_per_GPa": 0.8, "kinetic_energy_and_motion": "O 65%, F 30%; turns MnO₄ groups"}, {"frequency_cm-1": 126, "symmetry": "E2g", "allowed_in": "Raman", "gruneisen_parameter": 2.4, "slope_cm-1_per_GPa": 3.9, "kinetic_energy_and_motion": "O 45%, Sr 32%, Mn 22%; shifts MnO₄ groups"}, {"frequency_cm-1": 128, "symmetry": "Bg", "allowed_in": "neither Raman nor infrared", "gruneisen_parameter": 0.3, "slope_cm-1_per_GPa": 0.4, "kinetic_energy_and_motion": "Sr 40%, F 37%, O 18%"}, {"frequency_cm-1": 134, "symmetry": "Ag", "allowed_in": "Raman", "gruneisen_parameter": 2.3, "slope_cm-1_per_GPa": 3.9, "kinetic_energy_and_motion": "Sr 57%, O 28%, Mn 15%"}, {"frequency_cm-1": 135, "symmetry": "Bu", "allowed_in": "neither Raman nor infrared", "gruneisen_parameter": 1.1, "slope_cm-1_per_GPa": 1.8, "kinetic_energy_and_motion": "Sr 50%, Mn 27%, O 23%"}, {"frequency_cm-1": 139, "symmetry": "E1g", "allowed_in": "Raman", "gruneisen_parameter": 1.2, "slope_cm-1_per_GPa": 2.2, "kinetic_energy_and_motion": "O 64%, Sr 32%; turns MnO₄ groups"}, {"frequency_cm-1": 140, "symmetry": "E1u", "allowed_in": "infrared", "gruneisen_parameter": 1.8, "slope_cm-1_per_GPa": 3.3, "kinetic_energy_and_motion": "Sr 78%, O 16%"}, {"frequency_cm-1": 146, "symmetry": "Bu", "allowed_in": "neither Raman nor infrared", "gruneisen_parameter": 1.5, "slope_cm-1_per_GPa": 2.8, "kinetic_energy_and_motion": "Sr 57%, O 32%"}, {"frequency_cm-1": 147, "symmetry": "E1u", "allowed_in": "infrared", "gruneisen_parameter": 1.9, "slope_cm-1_per_GPa": 3.5, "kinetic_energy_and_motion": "Sr 55%, O 27%, Mn 17%"}, {"frequency_cm-1": 154, "symmetry": "E2g", "allowed_in": "Raman", "gruneisen_parameter": 1.2, "slope_cm-1_per_GPa": 2.5, "kinetic_energy_and_motion": "Sr 61%, O 19%, Mn 18%"}, {"frequency_cm-1": 158, "symmetry": "Ag", "allowed_in": "Raman", "gruneisen_parameter": 1.0, "slope_cm-1_per_GPa": 2.1, "kinetic_energy_and_motion": "Mn 42%, O 42%, Sr 16%; shifts MnO₄ groups"}, {"frequency_cm-1": 160, "symmetry": "E2u", "allowed_in": "neither Raman nor infrared", "gruneisen_parameter": 1.6, "slope_cm-1_per_GPa": 3.4, "kinetic_energy_and_motion": "O 56%, Sr 30%"}, {"frequency_cm-1": 161, "symmetry": "Ag", "allowed_in": "Raman", "gruneisen_parameter": 1.5, "slope_cm-1_per_GPa": 3.2, "kinetic_energy_and_motion": "Sr 90%"}, {"frequency_cm-1": 171, "symmetry": "E1g", "allowed_in": "Raman", "gruneisen_parameter": 2.28, "slope_cm-1_per_GPa": 5.0, "kinetic_energy_and_motion": "O 42%, Sr 32%, Mn 26%"}, {"frequency_cm-1": 173, "symmetry": "Bu", "allowed_in": "neither Raman nor infrared", "gruneisen_parameter": 1.19, "slope_cm-1_per_GPa": 2.7, "kinetic_energy_and_motion": "O 65%, Sr 23%"}, {"frequency_cm-1": 174, "symmetry": "Bg", "allowed_in": "neither Raman nor infrared", "gruneisen_parameter": 0.88, "slope_cm-1_per_GPa": 2.0, "kinetic_energy_and_motion": "O 39%, F 23%, Mn 22%"}, {"frequency_cm-1": 179, "symmetry": "E2u", "allowed_in": "neither Raman nor infrared", "gruneisen_parameter": 1.74, "slope_cm-1_per_GPa": 4.0, "kinetic_energy_and_motion": "O 61%, Sr 21%, Mn 18%"}, {"frequency_cm-1": 183, "symmetry": "E2g", "allowed_in": "Raman", "gruneisen_parameter": 2.09, "slope_cm-1_per_GPa": 5.0, "kinetic_energy_and_motion": "O 42%, Sr 37%, Mn 21%"}, {"frequency_cm-1": 184, "symmetry": "E1u", "allowed_in": "infrared", "gruneisen_parameter": 1.95, "slope_cm-1_per_GPa": 4.6, "kinetic_energy_and_motion": "O 45%, Mn 30%, Sr 24%; shifts MnO₄ groups"}, {"frequency_cm-1": 189, "symmetry": "Au", "allowed_in": "infrared", "gruneisen_parameter": 2.24, "slope_cm-1_per_GPa": 5.5, "kinetic_energy_and_motion": "Sr 44%, Mn 29%, O 27%"}, {"frequency_cm-1": 190, "symmetry": "Bg", "allowed_in": "neither Raman nor infrared", "gruneisen_parameter": 1.35, "slope_cm-1_per_GPa": 3.3, "kinetic_energy_and_motion": "Sr 30%, O 29%, Mn 24%"}, {"frequency_cm-1": 195, "symmetry": "Bu", "allowed_in": "neither Raman nor infrared", "gruneisen_parameter": 1.56, "slope_cm-1_per_GPa": 3.9, "kinetic_energy_and_motion": "O 36%, Mn 35%, Sr 29%; shifts MnO₄ groups"}, {"frequency_cm-1": 197, "symmetry": "Ag", "allowed_in": "Raman", "gruneisen_parameter": 1.71, "slope_cm-1_per_GPa": 4.4, "kinetic_energy_and_motion": "O 47%, Sr 47%"}, {"frequency_cm-1": 204, "symmetry": "E2g", "allowed_in": "Raman", "gruneisen_parameter": 1.8, "slope_cm-1_per_GPa": 4.8, "kinetic_energy_and_motion": "O 62%, Sr 20%, Mn 17%"}, {"frequency_cm-1": 206, "symmetry": "Ag", "allowed_in": "Raman", "gruneisen_parameter": 1.8, "slope_cm-1_per_GPa": 4.8, "kinetic_energy_and_motion": "O 66%, Sr 22%"}, {"frequency_cm-1": 208, "symmetry": "Bu", "allowed_in": "neither Raman nor infrared", "gruneisen_parameter": 2.13, "slope_cm-1_per_GPa": 5.7, "kinetic_energy_and_motion": "Sr 67%, O 33%"}, {"frequency_cm-1": 219, "symmetry": "E1u", "allowed_in": "infrared", "gruneisen_parameter": 1.84, "slope_cm-1_per_GPa": 5.2, "kinetic_energy_and_motion": "O 69%, Sr 22%; turns MnO₄ groups"}, {"frequency_cm-1": 234, "symmetry": "Bg", "allowed_in": "neither Raman nor infrared", "gruneisen_parameter": 1.88, "slope_cm-1_per_GPa": 5.7, "kinetic_energy_and_motion": "O 89%; turns MnO₄ groups"}, {"frequency_cm-1": 235, "symmetry": "E2u", "allowed_in": "neither Raman nor infrared", "gruneisen_parameter": 1.98, "slope_cm-1_per_GPa": 6.0, "kinetic_energy_and_motion": "O 90%; turns MnO₄ groups"}, {"frequency_cm-1": 243, "symmetry": "E1g", "allowed_in": "Raman", "gruneisen_parameter": 2.1, "slope_cm-1_per_GPa": 6.6, "kinetic_energy_and_motion": "O 85%; turns MnO₄ groups"}, {"frequency_cm-1": 248, "symmetry": "Au", "allowed_in": "infrared", "gruneisen_parameter": 1.95, "slope_cm-1_per_GPa": 6.3, "kinetic_energy_and_motion": "O 91%; turns MnO₄ groups"}, {"frequency_cm-1": 279, "symmetry": "E2g", "allowed_in": "Raman", "gruneisen_parameter": 2.69, "slope_cm-1_per_GPa": 9.7, "kinetic_energy_and_motion": "F 85%"}, {"frequency_cm-1": 282, "symmetry": "E1u", "allowed_in": "infrared", "gruneisen_parameter": 2.38, "slope_cm-1_per_GPa": 8.7, "kinetic_energy_and_motion": "F 80%"}, {"frequency_cm-1": 323, "symmetry": "E2u", "allowed_in": "neither Raman nor infrared", "gruneisen_parameter": 0.29, "slope_cm-1_per_GPa": 1.2, "kinetic_energy_and_motion": "O 87%; bends MnO₄ groups"}, {"frequency_cm-1": 328, "symmetry": "Bg", "allowed_in": "neither Raman nor infrared", "gruneisen_parameter": 0.72, "slope_cm-1_per_GPa": 3.0, "kinetic_energy_and_motion": "O 97%; bends MnO₄ groups"}, {"frequency_cm-1": 328, "symmetry": "E1g", "allowed_in": "Raman", "gruneisen_parameter": 0.49, "slope_cm-1_per_GPa": 2.1, "kinetic_energy_and_motion": "O 96%; bends MnO₄ groups"}, {"frequency_cm-1": 331, "symmetry": "Au", "allowed_in": "infrared", "gruneisen_parameter": 0.3, "slope_cm-1_per_GPa": 1.3, "kinetic_energy_and_motion": "O 78%, Mn 20%; bends MnO₄ groups"}, {"frequency_cm-1": 335, "symmetry": "Ag", "allowed_in": "Raman", "gruneisen_parameter": 0.61, "slope_cm-1_per_GPa": 2.6, "kinetic_energy_and_motion": "O 80%, Mn 16%; bends MnO₄ groups"}, {"frequency_cm-1": 338, "symmetry": "E1u", "allowed_in": "infrared", "gruneisen_parameter": 0.45, "slope_cm-1_per_GPa": 2.0, "kinetic_energy_and_motion": "O 66%, Mn 22%; bends MnO₄ groups"}, {"frequency_cm-1": 340, "symmetry": "Bu", "allowed_in": "neither Raman nor infrared", "gruneisen_parameter": 0.35, "slope_cm-1_per_GPa": 1.6, "kinetic_energy_and_motion": "O 74%, Mn 24%; bends MnO₄ groups"}, {"frequency_cm-1": 341, "symmetry": "E2u", "allowed_in": "neither Raman nor infrared", "gruneisen_parameter": 0.58, "slope_cm-1_per_GPa": 2.6, "kinetic_energy_and_motion": "O 93%; bends MnO₄ groups"}, {"frequency_cm-1": 349, "symmetry": "E2g", "allowed_in": "Raman", "gruneisen_parameter": 0.54, "slope_cm-1_per_GPa": 2.4, "kinetic_energy_and_motion": "O 80%, Mn 16%; bends MnO₄ groups"}, {"frequency_cm-1": 355, "symmetry": "E2g", "allowed_in": "Raman", "gruneisen_parameter": 0.64, "slope_cm-1_per_GPa": 2.9, "kinetic_energy_and_motion": "O 84%; bends MnO₄ groups"}, {"frequency_cm-1": 363, "symmetry": "E1g", "allowed_in": "Raman", "gruneisen_parameter": 0.38, "slope_cm-1_per_GPa": 1.8, "kinetic_energy_and_motion": "O 86%; bends MnO₄ groups"}, {"frequency_cm-1": 367, "symmetry": "E1u", "allowed_in": "infrared", "gruneisen_parameter": 0.75, "slope_cm-1_per_GPa": 3.6, "kinetic_energy_and_motion": "O 91%; bends MnO₄ groups"}, {"frequency_cm-1": 373, "symmetry": "Ag", "allowed_in": "Raman", "gruneisen_parameter": 0.51, "slope_cm-1_per_GPa": 2.5, "kinetic_energy_and_motion": "O 83%, Mn 15%; bends MnO₄ groups"}, {"frequency_cm-1": 374, "symmetry": "E1u", "allowed_in": "infrared", "gruneisen_parameter": 0.52, "slope_cm-1_per_GPa": 2.5, "kinetic_energy_and_motion": "O 83%, Mn 16%; bends MnO₄ groups"}, {"frequency_cm-1": 377, "symmetry": "Au", "allowed_in": "infrared", "gruneisen_parameter": 0.65, "slope_cm-1_per_GPa": 3.2, "kinetic_energy_and_motion": "O 99%; bends MnO₄ groups"}, {"frequency_cm-1": 384, "symmetry": "Bg", "allowed_in": "neither Raman nor infrared", "gruneisen_parameter": 0.46, "slope_cm-1_per_GPa": 2.3, "kinetic_energy_and_motion": "O 90%; bends MnO₄ groups"}, {"frequency_cm-1": 387, "symmetry": "Bu", "allowed_in": "neither Raman nor infrared", "gruneisen_parameter": 0.54, "slope_cm-1_per_GPa": 2.7, "kinetic_energy_and_motion": "O 83%, Mn 16%; bends MnO₄ groups"}, {"frequency_cm-1": 397, "symmetry": "Bu", "allowed_in": "neither Raman nor infrared", "gruneisen_parameter": 0.83, "slope_cm-1_per_GPa": 4.3, "kinetic_energy_and_motion": "O 93%; bends MnO₄ groups"}, {"frequency_cm-1": 397, "symmetry": "Ag", "allowed_in": "Raman", "gruneisen_parameter": 0.71, "slope_cm-1_per_GPa": 3.7, "kinetic_energy_and_motion": "O 84%; bends MnO₄ groups"}, {"frequency_cm-1": 403, "symmetry": "E2g", "allowed_in": "Raman", "gruneisen_parameter": 0.54, "slope_cm-1_per_GPa": 2.8, "kinetic_energy_and_motion": "O 83%; bends MnO₄ groups"}, {"frequency_cm-1": 777, "symmetry": "Au", "allowed_in": "infrared", "gruneisen_parameter": 0.48, "slope_cm-1_per_GPa": 4.9, "kinetic_energy_and_motion": "O 74%, Mn 26%; stretches Mn–O antisymmetrically"}, {"frequency_cm-1": 778, "symmetry": "E1u", "allowed_in": "infrared", "gruneisen_parameter": 0.55, "slope_cm-1_per_GPa": 5.6, "kinetic_energy_and_motion": "O 72%, Mn 27%; stretches Mn–O antisymmetrically"}, {"frequency_cm-1": 786, "symmetry": "E1g", "allowed_in": "Raman", "gruneisen_parameter": 0.47, "slope_cm-1_per_GPa": 4.8, "kinetic_energy_and_motion": "O 74%, Mn 26%; stretches Mn–O antisymmetrically"}, {"frequency_cm-1": 788, "symmetry": "E2g", "allowed_in": "Raman", "gruneisen_parameter": 0.59, "slope_cm-1_per_GPa": 6.0, "kinetic_energy_and_motion": "O 74%, Mn 26%; stretches Mn–O antisymmetrically"}, {"frequency_cm-1": 794, "symmetry": "Bu", "allowed_in": "neither Raman nor infrared", "gruneisen_parameter": 0.55, "slope_cm-1_per_GPa": 5.7, "kinetic_energy_and_motion": "O 78%, Mn 21%; stretches Mn–O antisymmetrically"}, {"frequency_cm-1": 797, "symmetry": "Ag", "allowed_in": "Raman", "gruneisen_parameter": 0.56, "slope_cm-1_per_GPa": 5.7, "kinetic_energy_and_motion": "O 75%, Mn 24%; stretches Mn–O antisymmetrically"}, {"frequency_cm-1": 798, "symmetry": "E2g", "allowed_in": "Raman", "gruneisen_parameter": 0.54, "slope_cm-1_per_GPa": 5.5, "kinetic_energy_and_motion": "O 75%, Mn 25%; stretches Mn–O antisymmetrically"}, {"frequency_cm-1": 800, "symmetry": "E2u", "allowed_in": "neither Raman nor infrared", "gruneisen_parameter": 0.46, "slope_cm-1_per_GPa": 4.8, "kinetic_energy_and_motion": "O 74%, Mn 26%; stretches Mn–O antisymmetrically"}, {"frequency_cm-1": 814, "symmetry": "Bg", "allowed_in": "neither Raman nor infrared", "gruneisen_parameter": 0.45, "slope_cm-1_per_GPa": 4.8, "kinetic_energy_and_motion": "O 73%, Mn 26%; stretches Mn–O antisymmetrically"}, {"frequency_cm-1": 820, "symmetry": "Ag", "allowed_in": "Raman", "gruneisen_parameter": 0.53, "slope_cm-1_per_GPa": 5.6, "kinetic_energy_and_motion": "O 78%, Mn 22%; stretches Mn–O antisymmetrically"}, {"frequency_cm-1": 826, "symmetry": "E1u", "allowed_in": "infrared", "gruneisen_parameter": 0.52, "slope_cm-1_per_GPa": 5.5, "kinetic_energy_and_motion": "O 94%; stretches Mn–O"}, {"frequency_cm-1": 829, "symmetry": "Bu", "allowed_in": "neither Raman nor infrared", "gruneisen_parameter": 0.47, "slope_cm-1_per_GPa": 5.1, "kinetic_energy_and_motion": "O 95%; stretches Mn–O"}, {"frequency_cm-1": 831, "symmetry": "E2g", "allowed_in": "Raman", "gruneisen_parameter": 0.47, "slope_cm-1_per_GPa": 5.0, "kinetic_energy_and_motion": "O 96%; stretches Mn–O"}, {"frequency_cm-1": 835, "symmetry": "Ag", "allowed_in": "Raman", "gruneisen_parameter": 0.46, "slope_cm-1_per_GPa": 5.0, "kinetic_energy_and_motion": "O 92%; stretches Mn–O"}, {"frequency_cm-1": 841, "symmetry": "E1u", "allowed_in": "infrared", "gruneisen_parameter": 0.49, "slope_cm-1_per_GPa": 5.3, "kinetic_energy_and_motion": "O 77%, Mn 22%; stretches Mn–O antisymmetrically"}, {"frequency_cm-1": 869, "symmetry": "Bu", "allowed_in": "neither Raman nor infrared", "gruneisen_parameter": 0.49, "slope_cm-1_per_GPa": 5.5, "kinetic_energy_and_motion": "O 72%, Mn 28%; stretches Mn–O antisymmetrically"}], "bulk_modulus_GPa": 77, "percent_change_of_axes_for_1_percent_of_volume": {"a": 0.37, "c": 0.27}}, "structure": {"cell": {"a": 9.925, "c": 7.433}, "sites": [["Sr", "4f", "1/3", "2/3", 0.0017], ["Sr", "6h", 0.2508, 0.011, 0.25], ["Mn", "6h", 0.0304, 0.6321, 0.25], ["O", "6h", 0.126, 0.5307, 0.25], ["O", "6h", 0.482, 0.3169, 0.25], ["O", "12i", 0.0934, 0.7506, 0.0695], ["F", "2a", 0, 0, 0.25]], "relaxed_in": "r²SCAN+U (U = 1.7 eV on Mn)", "starting_structure": "a guess, made by putting other elements into another crystal's structure, and relaxing or resizing it with learned potentials"}, "ground_state": {"method": "r²SCAN+U", "program": "dft", "energy_above_hull_meV_per_atom": 4, "magnetic_order": "ferromagnetic", "kind_of_order_is_decided_in_this_method": false}, "notes_on_the_results": {"notes": ["A separate calculation of its harmonic spectrum, by frozen waves, found no imaginary mode at its own wavevectors.", "The remaining notes are on the crystal's structure and ground state.", "The magnetic order is undecided, since the lowest states are too close to rank with confidence.", "The gap depends on the order: in r²SCAN+U and on the same k-points, another state, with opposed spins and no net moment, has a gap that is 0.07 eV wider."]}, "run_times": {"this_property": ["r²SCAN+U relaxation in a fixed cell, 5 runs (42 atoms, 80 k-points, spin-polarised): from 34 s (1 step) to 89 s (5 steps) on 16 vCPUs (AMD EPYC), summing to 4.8 min.", "r²SCAN+U finite-difference Γ-point phonons with their ground state, 3 runs (42 atoms, 36 k-points, spin-polarised): 16 to 70 min each on 16 vCPUs (Intel Xeon), summing to 1.9 h.", "Together these used 32 vCPU-hours."]}}